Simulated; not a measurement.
{"formula": "La8ZnGa2", "space_group": "C2/m", "property": "plasma frequency and Fermi velocity", "method": {"name": "r²SCAN", "program": "The DFT code and BoltzTraP2 26.3.1", "known_error": "In our tests on 28 metals, its plasma frequencies missed the measured ones by 13% in the median and were mostly too high, most of all in the magnets Fe and FeSn, at 1.7 and 2.6 times the measured."}, "notes": ["BoltzTraP2 interpolated the bands from 4016 irreducible k-points. The sums over the Fermi surface are at 300 K, without spin–orbit coupling. The plasma frequency is Drude's, unscreened. All electrons are taken to have one mean free path λ, which isn't calculated. Correlations that make electrons heavier are left out."], "values": {"plasma_frequency_eV": 2.1, "rms_fermi_velocity_1e5_m_per_s": 2.38, "resistivity_times_mean_free_path_1e-16_ohm_m2": 28.8, "lowest_plasma_frequency_eV": 1.84, "highest_plasma_frequency_eV": 2.3, "resistivity_times_mean_free_path_along_best_axis_1e-16_ohm_m2": 25.0, "resistivity_times_mean_free_path_along_worst_axis_1e-16_ohm_m2": 35.7}, "structure": {"cell": {"a": 19.282, "b": 5.15, "c": 7.217, "beta": 108.94}, "sites": [["La", "4i", 0.0875, 0, 0.4635], ["La", "4i", 0.1628, 0, 0.9762], ["La", "4i", 0.296, 0, 0.6843], ["La", "4i", 0.4871, 0, 0.2309], ["Zn", "2a", 0, 0, 0], ["Ga", "4i", 0.3245, 0, 0.2794]], "relaxed_in": "r²SCAN", "starting_structure": "a calculated one from the Alexandria database"}, "ground_state": {"method": "r²SCAN", "program": "dft", "energy_above_hull_meV_per_atom": 28, "magnetic_order": "none"}, "notes_on_the_results": {"notes": ["The plasma frequency is 2.30 eV at 11° from c, 2.13 along b and 1.84 at 11° from the normal to the bc plane, with a root mean square of 2.10. On their own k-mesh, these sums have 0.92 states per eV and atom at the Fermi level.", "The resistivity times λ is 25.0 × 10⁻¹⁶ Ω m² at 14° from c, 27.6 along b and 35.7 at 14° from the normal to the bc plane, with a harmonic mean of 28.8."]}, "run_times": {"this_property": ["r²SCAN single point with band energies, 10 runs (11 atoms, 144 k-points): from 21 s (bands at 70 k-points) to 2.1 min (bands at 2,008 k-points) on 16 vCPUs (AMD EPYC), summing to 9.3 min.", "BoltzTraP2, band interpolation and Boltzmann transport, 4 runs (11 atoms, 9 bands): from 2 s (70 irreducible k-points) to 11 s (1,403 irreducible k-points) on 4 vCPUs (AMD EPYC), summing to 19 s.", "BoltzTraP2, band interpolation and Boltzmann transport (11 atoms, 9 bands, 4,016 irreducible k-points): 55 s on 32 vCPUs (AMD EPYC).", "Together these used 3.0 vCPU-hours."]}}